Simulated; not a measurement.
{"formula": "La2Pt4SnGe3", "space_group": "P-4m2", "property": "optical response and colour of a metal", "method": {"name": "r²SCAN", "program": "dft", "known_error": "In our tests on 21 metals, its reflectance near 633 nm missed the measured one by 4 percentage points in the median, but by 19 to 28 in copper, TiN and AuAl₂, and in an earlier test by 38 in VN."}, "notes": ["The spectrum is that of independent particles, without local fields or spin–orbit coupling. The free electrons' damping isn't calculated, but taken as 0.1 eV. The transitions between bands are smeared by 0.1 eV, and their lifetimes, which would smooth peaks and dips, are left out.", "A reflectance is a flat surface's at normal incidence, and the colour is that of its mirror reflection in daylight. They and ε are means over polarisations. The film is free-standing and has that mean ε, and the sunlight is AM1.5G. The sphere is far smaller than the wavelength, and a value for a range is a mean over photon energy.", "r²SCAN misplaces the f levels of La, so the transitions from or to them are unreliable.", "The lowest plasmon is taken as the first energy at which ε₁ rises through zero with an ε₂ under 2, or under 5 if that zero is sharp. The strongest peak of energy loss can lie far higher. Over 8 eV ε₁ often grazes zero, so the plasmon can be many eV wide, and another zero could have counted. Its energy hasn't been tested against measurement."], "structure": {"cell": {"a": 4.435, "c": 10.312}, "sites": [["La", "2g", 0, 0.5, 0.2425], ["Pt", "1a", 0, 0, 0], ["Pt", "1b", 0.5, 0.5, 0], ["Pt", "2g", 0, 0.5, 0.6377], ["Sn", "1c", 0.5, 0.5, 0.5], ["Ge", "1d", 0, 0, 0.5], ["Ge", "2g", 0, 0.5, 0.8769]], "relaxed_in": "r²SCAN", "starting_structure": "a calculated one from the Alexandria database"}, "values": {"unscreened_plasma_energy_of_free_electrons_eV": 4.57, "least_unscreened_plasma_energy_over_polarisations_eV": 3.06, "polarisation_of_plasmon_and_onset": "across c", "lowest_plasmon_eV": 13.46, "interband_onset_eV": null, "reflectance_percent": {"450 nm": 40, "550 nm": 46, "633 nm": 52, "650 nm": 53}, "permittivity_at_633_nm": {"ε1": -2.2, "ε2": 14}, "interband_ε2": {"0.5 eV": 56, "0.75 eV": 37, "1 eV": 27, "1.25 eV": 21, "1.5 eV": 18, "2 eV": 13, "3 eV": 8.4, "5 eV": 9.0}, "plasmonic_quality_−ε1/ε2_at_633_nm": 0.16, "colour_CIELAB": {"L*": 74, "a*": -1, "b*": 7, "C*": 7}, "sunlight_absorbed_by_an_opaque_piece_percent": 43, "daylight_through_a_10_nm_film_percent": 34, "width_of_hyperbolic_range_eV": 0.0, "absorption_of_a_small_sphere_in_water_um2_per_um3": {"400 to 700 nm": 22, "700 to 1350 nm": 7.0}, "mean_interband_ε2_from_800_to_2500_nm": 29}, "ground_state": {"method": "r²SCAN", "program": "dft", "energy_above_hull_meV_per_atom": 35, "magnetic_order": "none"}, "notes_on_the_results": {"notes": ["The free electrons' plasma energy is 4.57 eV (5.2 across c and 3.1 along c). The plasmon is given for light polarised across c, where the crystal conducts best. That polarisation's ε₁ first rises through zero at 1.77 eV, but with an ε₂ of 15 that is too damped to count as a plasmon. The lowest zero that is sharp, or has little loss, is the plasmon at 13.46 eV.", "Up to 8 eV, the mean ε₂ of the transitions between bands has a local peak of 10 at 4.2 eV. For light polarised across c, the ε₂ of the transitions between bands is already over 1 at 0.3 eV, the lowest energy that is looked at, so no onset is given. A clear window, in which it stays under 1 just above the plasmon, is looked for only where the plasmon lies under 5 eV.", "The absorption of a small sphere of it in water has no strong, clear peak between 0.5 and 5 eV, but rises to 47 μm² per μm³ by 5 eV. The sphere's plasmon needs ε₁ near −3.5 and a small ε₂.", "From 5.21 eV to 6.20 eV, ε₁ is negative for one polarisation and positive for another, and that is the widest of several such stretches. But to count as hyperbolic it has to be larger in size than ε₂ in both, and no such range is 0.05 eV wide. Within that stretch it comes nearest at 5.87 eV, where ε is 2.0 + 8.8i across c and −1.9 + 8.5i along c."]}, "run_times": {"this_property": ["r²SCAN single point with independent-particle optics (10 atoms, 294 k-points, 147-point k-mesh for the optics, 181 bands, k·p interpolation between the k-points): 2.4 min on 4 vCPUs (AMD EPYC)."]}}